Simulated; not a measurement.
{"material": "amorphous Si₅₃Y₂₄Sr₁₇La₆ oxynitride with 18% N", "family": "silicate glasses and oxynitrides", "design": {"base": "Si", "second": "Sr", "second_percent": 17, "third": "Y", "third_percent": 24, "fourth": "La", "fourth_percent": 6, "nitrogen": 18}, "nominal_atomic_percent": {"La": 2.36, "N": 10.92, "O": 49.73, "Si": 20.86, "Sr": 6.69, "Y": 9.44}, "method": "One cell of this glass, which learned potentials quenched from the melt and DFT then relaxed. One cell's values scatter about the glass's. Springs kept the hot anions from pairing. So fast a quench leaves more disorder than a real glass has, and the composition may really crystallise or unmix. VASP then calculated the cells in r²SCAN+rVV10 at one k-point, without spin. A cell counts as relaxed if no force is over 0.15 eV/Å. A learned potential proposes how the ions follow a strain or a field, and directions in which it slides are pinned. That can leave one cell's modulus a fifth too high. The moduli are Voigt's averages, an upper bound. Neighbours are counted within 1.32 times the cation's usual distance to its three nearest anions, and their means are over the cations. The mean bond length averages each kind of bond's median. The formation energy is from the elements' crystals and molecules, whose runs had their own cutoff and k-meshes, with no correction. The electrons' responses are plain r²SCAN's. The spectrum is of independent electrons on a finer mesh, with the empty bands raised by HSE06's shift. Tauc's line is fitted where α is 30,000 to 200,000 per cm, and no gap is given where it ends well below the cells' lowest transitions. The index is at 633 nm, from ε∞ in a finite field, with that spectrum's dispersion.", "check_against_measurements": {"summary": "Against measurements on dense films and bulk glasses of oxides and oxynitrides, this method's mean error, and its root-mean-square error in a change, were: density 1% low and 5% (45 cases); Young's modulus 18% low and 21% (29 cases); index 1% high and 3% (34 cases); dielectric constant κ 3% low and 37% (76 cases); Tauc gap 13% low and 23% (31 cases, and 1 with no value). Over amorphous materials of all sorts, they were 1% high and 2% for 50 bond lengths, and 1% high and 13% for 53 coordination numbers. No formation energy or thermal conductivity was compared.", "properties": {"density": {"bar": "met", "least_change_taken_as_resolved": "12%"}, "Young's modulus": {"bar": "missed, with an error in a change of 21% (23% among films), against a bar of 11% and 64% for predicting no change", "least_change_taken_as_resolved": "26%"}, "refractive index": {"bar": "missed, with an error in a change of 4.1% among films, against a bar of 3.5% and 19% for predicting no change", "least_change_taken_as_resolved": "7%"}, "dielectric constant κ": {"bar": "missed, with an error in a change of 37% (45% among films), against a bar of 15% and 90% for predicting no change", "least_change_taken_as_resolved": "57%"}, "Tauc gap": {"bar": "missed, with an error in a change of 23%, against a bar of 9% and 39% for predicting no change", "least_change_taken_as_resolved": "26%"}, "mean bond length": {"bar": "missed, with an error in a change of 2.7% among films, against a bar of 2% and 22% for predicting no change", "least_change_taken_as_resolved": "4%"}, "mean coordination number": {"bar": "missed, with an error in a change of 13% (15% among films), against a bar of 10% and 69% for predicting no change", "least_change_taken_as_resolved": "17%"}}}, "atoms_in_the_cell": {"La": 3, "N": 11, "O": 52, "Si": 21, "Sr": 7, "Y": 10}, "density_g_per_cm3": 4.136, "youngs_modulus_gpa": 90.566, "mean_coordination": 5.39, "mean_bond_length_angstrom": 2.185, "formation_energy_ev_per_atom": -2.998, "static_dielectric_constant": 13.373, "refractive_index": 1.835, "tauc_gap_ev": 5.088, "bulk_modulus_gpa": 85.481, "shear_modulus_gpa": 34.217, "electronic_dielectric_constant": 3.292, "hse06_gap_between_levels_at_gamma_ev": 4.495, "failures": [], "structure_from_the_learned_potential": {"cubic_cell_side_angstrom": 11.228, "positions_angstrom": {"La": [[9.655, 0.883, 6.372], [9.291, 3.725, 1.395], [3.738, 6.025, 0.501]], "N": [[5.522, 0.134, 5.006], [7.603, 3.783, 3.228], [5.513, 1.744, 2.478], [1.272, 6.867, 3.462], [4.749, 10.78, 8.076], [6.324, 0.475, 10.375], [5.096, 8.787, 6.041], [0.622, 8.499, 5.663], [8.239, 2.591, 10.467], [2.839, 3.705, 0.244], [0.778, 5.678, 5.958]], "O": [[6.118, 3.438, 8.079], [4.171, 5.023, 6.934], [1.247, 2.87, 5.423], [1.283, 3.944, 7.761], [3.964, 1.531, 10.013], [8.355, 5.763, 0.651], [10.613, 1.901, 8.359], [2.256, 6.612, 10.083], [5.105, 6.57, 4.336], [8.301, 1.399, 1.701], [10.224, 9.909, 7.386], [8.607, 7.375, 7.046], [1.192, 9.519, 3.11], [1.593, 10.098, 7.812], [8.497, 7.889, 10.361], [9.731, 6.281, 3.574], [1.723, 1.368, 1.309], [0.284, 11.124, 4.963], [0.105, 2.944, 0.591], [5.645, 3.435, 4.669], [2.65, 8.057, 1.318], [10.762, 7.756, 1.506], [7.386, 10.399, 6.572], [9.014, 11.074, 10.377], [3.723, 3.924, 9.112], [0.583, 10.05, 10.843], [2.923, 7.051, 5.712], [10.594, 4.26, 9.443], [4.092, 2.298, 6.942], [7.206, 9.039, 4.348], [9.913, 9.083, 3.998], [5.991, 6.562, 11.144], [7.667, 5.534, 9.309], [1.846, 3.524, 2.758], [5.231, 4.473, 2.09], [3.68, 8.071, 8.236], [10.22, 2.093, 3.424], [10.157, 3.907, 6.497], [8.66, 0.034, 3.909], [11.187, 5.276, 1.559], [8.007, 1.157, 8.245], [6.245, 8.47, 8.46], [1.492, 2.258, 9.608], [8.108, 9.51, 1.997], [5.014, 10.481, 2.488], [7.682, 5.023, 5.681], [10.442, 11.216, 1.8], [3.91, 10.191, 10.555], [3.428, 8.553, 3.778], [0.593, 7.793, 8.314], [7.824, 2.378, 5.819], [3.198, 0.745, 3.82]], "Si": [[10.97, 6.513, 2.539], [0.532, 4.039, 6.261], [4.545, 3.638, 7.685], [7.343, 3.642, 4.904], [1.341, 7.015, 5.174], [0.18, 9.606, 4.417], [2.968, 2.816, 10.082], [4.783, 0.056, 9.717], [0.316, 3.133, 8.814], [2.145, 8.185, 2.827], [0.411, 9.098, 7.323], [6.296, 9.926, 5.438], [7.566, 6.488, 10.64], [4.249, 7.759, 4.949], [4.903, 9.079, 7.798], [9.434, 0.904, 2.703], [8.475, 9.669, 3.563], [5.963, 3.289, 2.965], [7.916, 1.024, 9.902], [4.808, 0.536, 3.515], [1.633, 3.038, 1.228]], "Sr": [[7.062, 6.327, 2.799], [2.927, 0.278, 6.332], [3.43, 4.495, 4.483], [10.94, 6.314, 10.581], [5.866, 3.177, 10.96], [6.364, 6.324, 7.236], [2.886, 10.624, 1.433]], "Y": [[8.53, 3.606, 8.546], [6.66, 0.017, 1.347], [8.322, 9.045, 8.263], [6.157, 1.245, 6.92], [9.808, 9.361, 0.525], [11.137, 0.902, 10.924], [2.444, 6.161, 7.941], [9.617, 6.073, 5.763], [1.157, 1.612, 3.606], [2.177, 8.979, 9.721]]}}, "structure_relaxed_by_dft": {"cubic_cell_side_angstrom": 11.195, "positions_angstrom": {"La": [[9.629, 0.909, 6.343], [9.265, 3.726, 1.388], [3.736, 6.016, 0.525]], "N": [[5.525, 0.133, 4.982], [7.551, 3.793, 3.2], [5.476, 1.738, 2.455], [1.278, 6.838, 3.451], [4.73, 10.753, 8.049], [6.317, 0.49, 10.32], [5.085, 8.76, 6.034], [0.619, 8.47, 5.657], [8.252, 2.589, 10.426], [2.821, 3.712, 0.253], [0.78, 5.639, 5.933]], "O": [[6.106, 3.433, 8.055], [4.166, 5.015, 6.901], [1.238, 2.816, 5.413], [1.295, 3.917, 7.733], [3.977, 1.544, 9.988], [8.324, 5.751, 0.662], [10.601, 1.871, 8.362], [2.251, 6.597, 10.058], [5.085, 6.552, 4.316], [8.255, 1.397, 1.69], [10.2, 9.901, 7.361], [8.594, 7.361, 7.038], [1.175, 9.503, 3.101], [1.604, 10.059, 7.804], [8.497, 7.865, 10.331], [9.716, 6.225, 3.555], [1.713, 1.374, 1.299], [0.262, 11.089, 4.964], [0.087, 2.925, 0.571], [5.614, 3.409, 4.662], [2.639, 8.052, 1.307], [10.741, 7.731, 1.509], [7.373, 10.365, 6.551], [8.995, 11.023, 10.328], [3.719, 3.931, 9.088], [0.591, 10.018, 10.82], [2.918, 7.033, 5.711], [10.564, 4.267, 9.392], [4.075, 2.288, 6.925], [7.178, 8.979, 4.334], [9.875, 9.033, 3.99], [5.976, 6.577, 11.124], [7.631, 5.519, 9.286], [1.816, 3.511, 2.767], [5.166, 4.477, 2.1], [3.68, 8.035, 8.224], [10.165, 2.097, 3.443], [10.124, 3.856, 6.486], [8.612, 0.021, 3.898], [0.002, 5.254, 1.522], [7.996, 1.154, 8.205], [6.237, 8.457, 8.459], [1.506, 2.251, 9.586], [8.08, 9.457, 1.979], [5.005, 10.436, 2.478], [7.655, 5.01, 5.673], [10.41, 11.191, 1.815], [3.912, 10.171, 10.538], [3.409, 8.548, 3.774], [0.581, 7.764, 8.302], [7.801, 2.377, 5.792], [3.18, 0.729, 3.807]], "Si": [[10.959, 6.476, 2.525], [0.534, 4.003, 6.237], [4.535, 3.633, 7.658], [7.31, 3.638, 4.877], [1.341, 6.986, 5.166], [0.168, 9.57, 4.415], [2.972, 2.821, 10.065], [4.777, 0.063, 9.682], [0.323, 3.123, 8.797], [2.131, 8.167, 2.819], [0.41, 9.073, 7.312], [6.281, 9.889, 5.42], [7.549, 6.483, 10.612], [4.234, 7.746, 4.94], [4.892, 9.057, 7.788], [9.384, 0.909, 2.704], [8.44, 9.622, 3.548], [5.919, 3.283, 2.952], [7.912, 1.024, 9.863], [4.794, 0.531, 3.504], [1.612, 3.047, 1.226]], "Sr": [[7.035, 6.346, 2.788], [2.9, 0.275, 6.316], [3.409, 4.478, 4.455], [10.914, 6.316, 10.517], [5.884, 3.179, 10.906], [6.347, 6.32, 7.229], [2.876, 10.605, 1.428]], "Y": [[8.506, 3.609, 8.491], [6.628, 11.192, 1.321], [8.307, 9.048, 8.259], [6.14, 1.239, 6.893], [9.802, 9.336, 0.53], [11.088, 0.901, 10.865], [2.436, 6.133, 7.926], [9.583, 6.055, 5.75], [1.137, 1.579, 3.576], [2.189, 8.933, 9.712]]}}, "run_times": ["melt and quench on the learned potential PET-MAD-S 1.6 (with VASP's single points, to correct its pressure), 6 runs (99 to 104 atoms): 5,600 to 6,620 s each on 4 vCPUs (AMD EPYC).", "r²SCAN+rVV10 relaxation in VASP, 6 runs (99 to 104 atoms): 480 to 1,334 s each on 16 vCPUs (AMD EPYC).", "r²SCAN response to a field in VASP, 4 runs (99 to 104 atoms): 1,636 to 2,183 s each on 16 vCPUs (AMD EPYC, Intel Xeon).", "r²SCAN+rVV10 force constants in VASP, 4 runs (99 to 104 atoms): 671 to 975 s each on 16 vCPUs (AMD EPYC).", "r²SCAN+rVV10 elastic constants in VASP, 6 runs (99 to 104 atoms): 878 to 1,737 s each on 16 vCPUs (AMD EPYC, Intel Xeon).", "HSE06 levels in VASP, 4 runs (99 to 104 atoms): 270 to 319 s each on 16 vCPUs (AMD EPYC, Intel Xeon).", "r²SCAN optical spectrum in VASP, 4 runs (99 to 104 atoms): 535 to 1,151 s each on 16 vCPUs (AMD EPYC)."]}